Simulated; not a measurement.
{"series": "Adatoms on θ-TaN(0001), with a full layer of NH in the places of the next N", "what_changes": "the adatom", "about": "These values are gathered from the members' own records, and the series may have further members that aren't given here. A pair of members is compared in the methods that have both. The methods disagree on it if two put it in opposite orders, each by more than any stated margin, and it's otherwise too close to tell if one is within that margin. Signs are counted likewise. A percentage is null where the mean size is within the margin. Agreement between methods doesn't show that they're right.", "quantities": [{"quantity": "barrier for hopping, in the easiest direction, in eV", "methods_and_checks": ["Plane-wave PAW in the DFT code. Sites and paths were searched on a learned potential that was corrected to each member's first method, and were converged in every semilocal one, while any hybrid's values are single points. A barrier for hopping is the highest saddle on the lowest route that was found from the adatom's lowest site to a copy of it, less that site's energy. On flat faces, mostly of metals, r²SCAN+rVV10's barriers have a median error of 26% against 87 measurements, which misses our mark of 20%. Only 9 of them weren't on metals."], "members": [{"member": "Na", "note": "Its own record lists a doubt. The search's lowest site opens no bond of the surface's caps. A separate start, with the atom inside one of the surface's bonds to H, ended with 2 such bonds open and H₂ formed, 1.07 eV higher in rev-vdW-DF2. That is only a local minimum, and other such structures, which can be far lower, weren't sought.", "rev-vdW-DF2": 0.278, "RPBE": 0.258}, {"member": "Mg", "note": "Its own record lists a doubt. The search's lowest site opens no bond of the surface's caps. A separate start, with the atom inside one of the surface's bonds to H, ended with one N–H bond open, 0.02 eV lower in rev-vdW-DF2. In RPBE it's over 0.05 eV lower. That is only a local minimum, and other such structures, which can be far lower, weren't sought. Any adsorption energy in this series is that of the opened structure in RPBE, and otherwise the site's.", "rev-vdW-DF2": 0.629, "r²SCAN+rVV10": 0.692, "RPBE": 0.574}, {"member": "Al", "note": "Its own record lists a doubt, and the adatom is only metastable on the surface. The search's lowest site opens no bond of the surface's caps. A separate start, with the atom inside one of the surface's bonds to H, ended with one N–H bond open, 0.86 eV lower in rev-vdW-DF2. So any barriers are those of a metastable adatom, and the barrier to that reaction wasn't calculated. Any adsorption energy in this series is that of the opened structure.", "rev-vdW-DF2": 0.733, "r²SCAN+rVV10": 1.035, "RPBE": 0.728}, {"member": "Si", "note": "Its own record lists a doubt. The search's lowest site opens no bond of the surface's caps. A separate start, with the atom inside one of the surface's bonds to H, ended with one N–H bond open, 1.11 eV higher in rev-vdW-DF2. That is only a local minimum, and other such structures, which can be far lower, weren't sought.", "rev-vdW-DF2": 0.681, "r²SCAN+rVV10": 0.744, "RPBE": 0.668}, {"member": "Ti", "note": "Its own record lists a doubt. Its lowest site has opened a bond of the surface's caps.", "rev-vdW-DF2": 1.641, "r²SCAN+rVV10": 1.754, "RPBE": 1.578}, {"member": "V", "note": "Its own record lists a doubt, and the adatom is only metastable on the surface. The search's lowest site opens no bond of the surface's caps. A separate start, with the atom inside one of the surface's bonds to H, ended with one N–H bond open, 1.32 eV lower in rev-vdW-DF2. So any barriers are those of a metastable adatom, and the barrier to that reaction wasn't calculated. Any adsorption energy in this series is that of the opened structure.", "rev-vdW-DF2": 1.731, "r²SCAN+rVV10": 1.454, "RPBE": 1.524}, {"member": "Cr", "note": "Its own record lists a doubt, and the adatom is only metastable on the surface. The search's lowest site opens no bond of the surface's caps. A separate start, with the atom inside one of the surface's bonds to H, ended with one N–H bond open, 0.65 eV lower in rev-vdW-DF2. So any barriers are those of a metastable adatom, and the barrier to that reaction wasn't calculated. Any adsorption energy in this series is that of the opened structure.", "rev-vdW-DF2": 1.285, "r²SCAN+rVV10": 1.035, "RPBE": 1.134}, {"member": "Mn", "note": "Its own record lists a doubt, and the adatom is only metastable on the surface. The search's lowest site opens no bond of the surface's caps. A separate start, with the atom inside one of the surface's bonds to H, ended with one N–H bond open, 0.23 eV lower in rev-vdW-DF2. So any barriers are those of a metastable adatom, and the barrier to that reaction wasn't calculated. Any adsorption energy in this series is that of the opened structure.", "rev-vdW-DF2": 0.852, "r²SCAN+rVV10": 0.658, "RPBE": 0.698}, {"member": "Co", "note": "Its own record lists a doubt. The search's lowest site opens no bond of the surface's caps. A separate start, with the atom inside one of the surface's bonds to H, ended with one N–H bond open, 0.56 eV higher in rev-vdW-DF2. That is only a local minimum, and other such structures, which can be far lower, weren't sought.", "rev-vdW-DF2": 1.062, "r²SCAN+rVV10": 1.062, "RPBE": 0.914}, {"member": "Ni", "note": "Its own record lists a doubt. The search's lowest site opens no bond of the surface's caps. A separate start, with the atom inside one of the surface's bonds to H, ended with one N–H bond open, 0.17 eV higher in rev-vdW-DF2. That is only a local minimum, and other such structures, which can be far lower, weren't sought.", "rev-vdW-DF2": 0.721, "r²SCAN+rVV10": 0.739, "RPBE": 0.584}, {"member": "Cu", "note": "Its own record lists a doubt, and the adatom is only metastable on the surface. The search's lowest site opens no bond of the surface's caps. A separate start, with the atom inside one of the surface's bonds to H, ended with one N–H bond open, 0.11 eV lower in rev-vdW-DF2. So any barriers are those of a metastable adatom (though in r²SCAN+rVV10 the search's site stays the lower), and the barrier to that reaction wasn't calculated. Any adsorption energy in this series is that of the opened structure in rev-vdW-DF2 and RPBE, and otherwise the site's.", "rev-vdW-DF2": 0.336, "r²SCAN+rVV10": 0.464, "RPBE": 0.269}, {"member": "Zn", "note": "Its own record lists a doubt, and the adatom is only metastable on the surface. The search's lowest site opens no bond of the surface's caps. A separate start, with the atom inside one of the surface's bonds to H, ended with one N–H bond open, 0.07 eV lower in rev-vdW-DF2. So any barriers are those of a metastable adatom (though in RPBE the search's site stays the lower), and the barrier to that reaction wasn't calculated. Any adsorption energy in this series is that of the opened structure in rev-vdW-DF2 and r²SCAN+rVV10, and otherwise the site's.", "rev-vdW-DF2": 0.01, "RPBE": 0.0}, {"member": "Ga", "note": "Its own record lists a doubt. The search's lowest site opens no bond of the surface's caps. A separate start, with the atom inside one of the surface's bonds to H, gives no value, as it stuck in a high minimum in rev-vdW-DF2, from which r²SCAN+rVV10 relaxed on to a lower structure or spin.", "rev-vdW-DF2": 0.123, "r²SCAN+rVV10": 0.201, "RPBE": 0.106}, {"member": "Ge", "note": "Its own record lists a doubt. The search's lowest site opens no bond of the surface's caps. A separate start, with the atom inside one of the surface's bonds to H, ended with one N–H bond open, 0.75 eV higher in rev-vdW-DF2. That is only a local minimum, and other such structures, which can be far lower, weren't sought.", "rev-vdW-DF2": 0.435, "r²SCAN+rVV10": 0.536, "RPBE": 0.447}, {"member": "Y", "note": "Its own record lists a doubt. Its lowest site has opened a bond of the surface's caps.", "rev-vdW-DF2": 1.393, "r²SCAN+rVV10": 1.626, "RPBE": 1.654}, {"member": "Zr", "note": "Its own record lists a doubt. Its lowest site has opened a bond of the surface's caps.", "rev-vdW-DF2": 1.482, "r²SCAN+rVV10": 1.556, "RPBE": 1.448}, {"member": "Nb", "note": "Its own record lists a doubt, and the adatom is only metastable on the surface. Its lowest site has opened a bond of the surface's caps.", "rev-vdW-DF2": 1.961, "r²SCAN+rVV10": 2.063, "RPBE": 1.922}, {"member": "Pd", "note": "Its own record lists a doubt, and the adatom is only metastable on the surface. The search's lowest site opens no bond of the surface's caps. A separate start, with the atom inside one of the surface's bonds to H, ended with one N–H bond open, 0.35 eV lower in rev-vdW-DF2. So any barriers are those of a metastable adatom, and the barrier to that reaction wasn't calculated. Any adsorption energy in this series is that of the opened structure.", "rev-vdW-DF2": 0.093, "r²SCAN+rVV10": 0.162, "RPBE": 0.034}, {"member": "Ag", "note": "Its own record lists a doubt, and the adatom is only metastable on the surface. The search's lowest site opens no bond of the surface's caps. A separate start, with the atom inside one of the surface's bonds to H, ended with one N–H bond open, 0.12 eV lower in rev-vdW-DF2. So any barriers are those of a metastable adatom (though in RPBE the search's site stays the lower), and the barrier to that reaction wasn't calculated. Any adsorption energy in this series is that of the opened structure in rev-vdW-DF2 and r²SCAN+rVV10, and otherwise the site's.", "rev-vdW-DF2": 0.017, "r²SCAN+rVV10": 0.083, "RPBE": 0.001}, {"member": "In", "note": "Its own record lists a doubt. The search's lowest site opens no bond of the surface's caps. A separate start, with the atom inside one of the surface's bonds to H, ended with one N–H bond open, 1.26 eV higher in rev-vdW-DF2. That is only a local minimum, and other such structures, which can be far lower, weren't sought.", "rev-vdW-DF2": 0.099, "RPBE": 0.074}, {"member": "Sn", "note": "Its own record lists a doubt. The search's lowest site opens no bond of the surface's caps. A separate start, with the atom inside one of the surface's bonds to H, ended with one N–H bond open, 0.72 eV higher in rev-vdW-DF2. That is only a local minimum, and other such structures, which can be far lower, weren't sought.", "rev-vdW-DF2": 0.381, "r²SCAN+rVV10": 0.507, "RPBE": 0.383}, {"member": "Sb", "note": "Its own record lists a doubt, and the adatom is only metastable on the surface. The search's lowest site opens no bond of the surface's caps. A separate start, with the atom inside one of the surface's bonds to H, ended with one N–H bond open, 0.41 eV lower in rev-vdW-DF2. So any barriers are those of a metastable adatom, and the barrier to that reaction wasn't calculated. Any adsorption energy in this series is that of the opened structure.", "rev-vdW-DF2": 0.364, "r²SCAN+rVV10": 0.288, "RPBE": 0.362}, {"member": "Hf", "note": "Its own record lists a doubt. Its lowest site has opened a bond of the surface's caps.", "r²SCAN+rVV10": 1.783, "RPBE": 1.639}, {"member": "Pt", "note": "Its own record lists a doubt, and the adatom is only metastable on the surface. The search's lowest site opens no bond of the surface's caps. A separate start, with the atom inside one of the surface's bonds to H, ended with one N–H bond open, 1.30 eV lower in rev-vdW-DF2. So any barriers are those of a metastable adatom, and the barrier to that reaction wasn't calculated. Any adsorption energy in this series is that of the opened structure.", "rev-vdW-DF2": 0.219, "r²SCAN+rVV10": 0.235, "RPBE": 0.356}, {"member": "Au", "note": "Its own record lists a doubt, and the adatom is only metastable on the surface. The search's lowest site opens no bond of the surface's caps. A separate start, with the atom inside one of the surface's bonds to H, ended with one N–H bond open, 0.44 eV lower in rev-vdW-DF2. So any barriers are those of a metastable adatom, and the barrier to that reaction wasn't calculated. Any adsorption energy in this series is that of the opened structure.", "rev-vdW-DF2": 0.015, "r²SCAN+rVV10": 0.015, "RPBE": 0.005}, {"member": "Bi", "note": "Its own record lists a doubt. Its lowest site has opened a bond of the surface's caps.", "rev-vdW-DF2": 1.204, "r²SCAN+rVV10": 1.317, "RPBE": 1.197}]}, {"quantity": "adsorption energy, in eV", "methods_and_checks": ["Plane-wave PAW in the DFT code. Sites and paths were searched on a learned potential that was corrected to each member's first method, and were converged in every semilocal one, while any hybrid's values are single points. An adsorption energy is from the clean slab and the free atom, and is negative where the atom binds. Against 26 measured adsorption energies of metal atoms, nearly all on metals, r²SCAN+rVV10's median error is 26% (0.53 eV; always guessing the measured median gives 15%), and it binds too strongly in 21. That misses our mark of 10%."], "members": [{"member": "Na", "note": "Its own record lists a doubt. The search's lowest site opens no bond of the surface's caps. A separate start, with the atom inside one of the surface's bonds to H, ended with 2 such bonds open and H₂ formed, 1.07 eV higher in rev-vdW-DF2. That is only a local minimum, and other such structures, which can be far lower, weren't sought.", "rev-vdW-DF2": -1.321, "r²SCAN+rVV10": -1.519, "RPBE": -0.959}, {"member": "Mg", "note": "Its own record lists a doubt. The search's lowest site opens no bond of the surface's caps. A separate start, with the atom inside one of the surface's bonds to H, ended with one N–H bond open, 0.02 eV lower in rev-vdW-DF2. In RPBE it's over 0.05 eV lower. That is only a local minimum, and other such structures, which can be far lower, weren't sought. Any adsorption energy in this series is that of the opened structure in RPBE, and otherwise the site's.", "rev-vdW-DF2": -1.52, "r²SCAN+rVV10": -2.036, "RPBE": -1.216}, {"member": "Al", "note": "Its own record lists a doubt, and the adatom is only metastable on the surface. The search's lowest site opens no bond of the surface's caps. A separate start, with the atom inside one of the surface's bonds to H, ended with one N–H bond open, 0.86 eV lower in rev-vdW-DF2. So any barriers are those of a metastable adatom, and the barrier to that reaction wasn't calculated. Any adsorption energy in this series is that of the opened structure.", "rev-vdW-DF2": -4.363, "r²SCAN+rVV10": -4.871, "RPBE": -3.903}, {"member": "Si", "note": "Its own record lists a doubt. The search's lowest site opens no bond of the surface's caps. A separate start, with the atom inside one of the surface's bonds to H, ended with one N–H bond open, 1.11 eV higher in rev-vdW-DF2. That is only a local minimum, and other such structures, which can be far lower, weren't sought.", "rev-vdW-DF2": -4.528, "r²SCAN+rVV10": -4.726, "RPBE": -3.936}, {"member": "Ti", "note": "Its own record lists a doubt. Its lowest site has opened a bond of the surface's caps.", "rev-vdW-DF2": -6.858, "r²SCAN+rVV10": -6.566, "RPBE": -6.157}, {"member": "V", "note": "Its own record lists a doubt, and the adatom is only metastable on the surface. The search's lowest site opens no bond of the surface's caps. A separate start, with the atom inside one of the surface's bonds to H, ended with one N–H bond open, 1.32 eV lower in rev-vdW-DF2. So any barriers are those of a metastable adatom, and the barrier to that reaction wasn't calculated. Any adsorption energy in this series is that of the opened structure.", "rev-vdW-DF2": -5.778, "r²SCAN+rVV10": -5.275, "RPBE": -4.987}, {"member": "Cr", "note": "Its own record lists a doubt, and the adatom is only metastable on the surface. The search's lowest site opens no bond of the surface's caps. A separate start, with the atom inside one of the surface's bonds to H, ended with one N–H bond open, 0.65 eV lower in rev-vdW-DF2. So any barriers are those of a metastable adatom, and the barrier to that reaction wasn't calculated. Any adsorption energy in this series is that of the opened structure.", "rev-vdW-DF2": -3.319, "r²SCAN+rVV10": -2.909, "RPBE": -2.532}, {"member": "Mn", "note": "Its own record lists a doubt, and the adatom is only metastable on the surface. The search's lowest site opens no bond of the surface's caps. A separate start, with the atom inside one of the surface's bonds to H, ended with one N–H bond open, 0.23 eV lower in rev-vdW-DF2. So any barriers are those of a metastable adatom, and the barrier to that reaction wasn't calculated. Any adsorption energy in this series is that of the opened structure.", "rev-vdW-DF2": -2.699, "r²SCAN+rVV10": -2.728, "RPBE": -2.044}, {"member": "Co", "note": "Its own record lists a doubt. The search's lowest site opens no bond of the surface's caps. A separate start, with the atom inside one of the surface's bonds to H, ended with one N–H bond open, 0.56 eV higher in rev-vdW-DF2. That is only a local minimum, and other such structures, which can be far lower, weren't sought.", "rev-vdW-DF2": -2.914, "r²SCAN+rVV10": -2.953, "RPBE": -1.998}, {"member": "Ni", "note": "Its own record lists a doubt. The search's lowest site opens no bond of the surface's caps. A separate start, with the atom inside one of the surface's bonds to H, ended with one N–H bond open, 0.17 eV higher in rev-vdW-DF2. That is only a local minimum, and other such structures, which can be far lower, weren't sought.", "rev-vdW-DF2": -2.631, "r²SCAN+rVV10": -2.65, "RPBE": -1.728}, {"member": "Cu", "note": "Its own record lists a doubt, and the adatom is only metastable on the surface. The search's lowest site opens no bond of the surface's caps. A separate start, with the atom inside one of the surface's bonds to H, ended with one N–H bond open, 0.11 eV lower in rev-vdW-DF2. So any barriers are those of a metastable adatom (though in r²SCAN+rVV10 the search's site stays the lower), and the barrier to that reaction wasn't calculated. Any adsorption energy in this series is that of the opened structure in rev-vdW-DF2 and RPBE, and otherwise the site's.", "rev-vdW-DF2": -1.659, "r²SCAN+rVV10": -2.009, "RPBE": -1.165}, {"member": "Zn", "note": "Its own record lists a doubt, and the adatom is only metastable on the surface. The search's lowest site opens no bond of the surface's caps. A separate start, with the atom inside one of the surface's bonds to H, ended with one N–H bond open, 0.07 eV lower in rev-vdW-DF2. So any barriers are those of a metastable adatom (though in RPBE the search's site stays the lower), and the barrier to that reaction wasn't calculated. Any adsorption energy in this series is that of the opened structure in rev-vdW-DF2 and r²SCAN+rVV10, and otherwise the site's.", "rev-vdW-DF2": -0.239, "r²SCAN+rVV10": -0.802, "RPBE": -0.018}, {"member": "Ga", "note": "Its own record lists a doubt. The search's lowest site opens no bond of the surface's caps. A separate start, with the atom inside one of the surface's bonds to H, gives no value, as it stuck in a high minimum in rev-vdW-DF2, from which r²SCAN+rVV10 relaxed on to a lower structure or spin.", "rev-vdW-DF2": -2.288, "r²SCAN+rVV10": -2.593, "RPBE": -1.667}, {"member": "Ge", "note": "Its own record lists a doubt. The search's lowest site opens no bond of the surface's caps. A separate start, with the atom inside one of the surface's bonds to H, ended with one N–H bond open, 0.75 eV higher in rev-vdW-DF2. That is only a local minimum, and other such structures, which can be far lower, weren't sought.", "rev-vdW-DF2": -3.256, "r²SCAN+rVV10": -3.468, "RPBE": -2.564}, {"member": "Y", "note": "Its own record lists a doubt. Its lowest site has opened a bond of the surface's caps.", "rev-vdW-DF2": -5.548, "r²SCAN+rVV10": -5.841, "RPBE": -4.903}, {"member": "Zr", "note": "Its own record lists a doubt. Its lowest site has opened a bond of the surface's caps.", "rev-vdW-DF2": -7.615, "r²SCAN+rVV10": -7.434, "RPBE": -6.806}, {"member": "Nb", "note": "Its own record lists a doubt, and the adatom is only metastable on the surface. Its lowest site has opened a bond of the surface's caps.", "rev-vdW-DF2": -7.261, "r²SCAN+rVV10": -6.817, "RPBE": -6.27}, {"member": "Ru", "note": "Its own record lists a doubt, and the adatom is only metastable on the surface. A rearranged structure has an adsorption energy of -4.38 eV in rev-vdW-DF2. Its lowest site has opened a bond of the surface's caps.", "rev-vdW-DF2": -3.618, "r²SCAN+rVV10": -3.137, "RPBE": -2.472}, {"member": "Rh", "note": "Its own record lists a doubt, and the adatom is only metastable on the surface. A rearranged structure has an adsorption energy of -3.33 eV in rev-vdW-DF2. Its lowest site has opened a bond of the surface's caps.", "rev-vdW-DF2": -2.761, "r²SCAN+rVV10": -2.462, "RPBE": -1.8}, {"member": "Pd", "note": "Its own record lists a doubt, and the adatom is only metastable on the surface. The search's lowest site opens no bond of the surface's caps. A separate start, with the atom inside one of the surface's bonds to H, ended with one N–H bond open, 0.35 eV lower in rev-vdW-DF2. So any barriers are those of a metastable adatom, and the barrier to that reaction wasn't calculated. Any adsorption energy in this series is that of the opened structure.", "rev-vdW-DF2": -1.432, "r²SCAN+rVV10": -1.653, "RPBE": -0.683}, {"member": "Ag", "note": "Its own record lists a doubt, and the adatom is only metastable on the surface. The search's lowest site opens no bond of the surface's caps. A separate start, with the atom inside one of the surface's bonds to H, ended with one N–H bond open, 0.12 eV lower in rev-vdW-DF2. So any barriers are those of a metastable adatom (though in RPBE the search's site stays the lower), and the barrier to that reaction wasn't calculated. Any adsorption energy in this series is that of the opened structure in rev-vdW-DF2 and r²SCAN+rVV10, and otherwise the site's.", "rev-vdW-DF2": -0.649, "r²SCAN+rVV10": -0.823, "RPBE": -0.173}, {"member": "In", "note": "Its own record lists a doubt. The search's lowest site opens no bond of the surface's caps. A separate start, with the atom inside one of the surface's bonds to H, ended with one N–H bond open, 1.26 eV higher in rev-vdW-DF2. That is only a local minimum, and other such structures, which can be far lower, weren't sought.", "rev-vdW-DF2": -1.882, "r²SCAN+rVV10": -2.137, "RPBE": -1.174}, {"member": "Sn", "note": "Its own record lists a doubt. The search's lowest site opens no bond of the surface's caps. A separate start, with the atom inside one of the surface's bonds to H, ended with one N–H bond open, 0.72 eV higher in rev-vdW-DF2. That is only a local minimum, and other such structures, which can be far lower, weren't sought.", "rev-vdW-DF2": -2.625, "r²SCAN+rVV10": -2.838, "RPBE": -1.819}, {"member": "Sb", "note": "Its own record lists a doubt, and the adatom is only metastable on the surface. The search's lowest site opens no bond of the surface's caps. A separate start, with the atom inside one of the surface's bonds to H, ended with one N–H bond open, 0.41 eV lower in rev-vdW-DF2. So any barriers are those of a metastable adatom, and the barrier to that reaction wasn't calculated. Any adsorption energy in this series is that of the opened structure.", "rev-vdW-DF2": -1.457, "r²SCAN+rVV10": -1.307, "RPBE": -0.645}, {"member": "Hf", "note": "Its own record lists a doubt. Its lowest site has opened a bond of the surface's caps.", "rev-vdW-DF2": -7.764, "r²SCAN+rVV10": -8.181, "RPBE": -7.029}, {"member": "Ta", "note": "Its own record lists a doubt, and the adatom is only metastable on the surface. A rearranged structure has an adsorption energy of -8.54 eV in rev-vdW-DF2. Its lowest site has opened a bond of the surface's caps.", "rev-vdW-DF2": -8.258, "r²SCAN+rVV10": -8.423, "RPBE": -7.412}, {"member": "W", "note": "Its own record lists a doubt, and the adatom is only metastable on the surface. A rearranged structure has an adsorption energy of -7.98 eV in rev-vdW-DF2. Its lowest site has opened a bond of the surface's caps.", "rev-vdW-DF2": -6.673, "r²SCAN+rVV10": -6.261, "RPBE": -5.533}, {"member": "Re", "note": "Its own record lists a doubt, and the adatom is only metastable on the surface. A rearranged structure has an adsorption energy of -6.35 eV in rev-vdW-DF2. Its lowest site has opened a bond of the surface's caps.", "rev-vdW-DF2": -5.057, "r²SCAN+rVV10": -4.876, "RPBE": -4.02}, {"member": "Os", "note": "Its own record lists a doubt, and the adatom is only metastable on the surface. A rearranged structure has an adsorption energy of -6.74 eV in rev-vdW-DF2. Its lowest site has opened a bond of the surface's caps.", "rev-vdW-DF2": -4.675, "r²SCAN+rVV10": -4.406, "RPBE": -3.551}, {"member": "Pt", "note": "Its own record lists a doubt, and the adatom is only metastable on the surface. The search's lowest site opens no bond of the surface's caps. A separate start, with the atom inside one of the surface's bonds to H, ended with one N–H bond open, 1.30 eV lower in rev-vdW-DF2. So any barriers are those of a metastable adatom, and the barrier to that reaction wasn't calculated. Any adsorption energy in this series is that of the opened structure.", "rev-vdW-DF2": -3.278, "r²SCAN+rVV10": -3.322, "RPBE": -2.443}, {"member": "Au", "note": "Its own record lists a doubt, and the adatom is only metastable on the surface. The search's lowest site opens no bond of the surface's caps. A separate start, with the atom inside one of the surface's bonds to H, ended with one N–H bond open, 0.44 eV lower in rev-vdW-DF2. So any barriers are those of a metastable adatom, and the barrier to that reaction wasn't calculated. Any adsorption energy in this series is that of the opened structure.", "rev-vdW-DF2": -1.706, "r²SCAN+rVV10": -2.045, "RPBE": -1.054}, {"member": "Bi", "note": "Its own record lists a doubt. Its lowest site has opened a bond of the surface's caps.", "rev-vdW-DF2": -1.016, "r²SCAN+rVV10": -0.76, "RPBE": -0.196}], "agreement": {"margin": 0.02, "all methods": {"on_each_member's_sign": {"agree": 31, "disagree": 0, "too_close_to_tell": 1}, "on_each_pair's_order": {"agree": 467, "disagree": 26, "too_close_to_tell": 3}}, "r²SCAN+rVV10 against rev-vdW-DF2": {"on_each_member's_sign": {"agree": 32, "disagree": 0}, "on_each_pair's_order": {"agree": 473, "disagree": 20, "too_close_to_tell": 3}, "mean_difference": -0.0369, "mean_absolute_difference_as_percent_of_the_mean_size": 7.7, "mean_absolute_difference_in_changes_between_members_as_percent_of_their_mean_size": 14.1}, "RPBE against rev-vdW-DF2": {"on_each_member's_sign": {"agree": 31, "disagree": 0, "too_close_to_tell": 1}, "on_each_pair's_order": {"agree": 478, "disagree": 15, "too_close_to_tell": 3}, "mean_difference": 0.743, "mean_absolute_difference_as_percent_of_the_mean_size": 20.4, "mean_absolute_difference_in_changes_between_members_as_percent_of_their_mean_size": 10.0}}}]}